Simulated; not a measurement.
{"material": "amorphous Nd₀.₉In₀.₁O₁.₅ on Ge", "family": "amorphous insulators on silicon, germanium and other cubic channels", "design": {"channel": "Ge", "host": "Nd", "guest": "In", "share": 0.1, "nitrogen": 0}, "what": "one periodic stack of amorphous Nd₀.₉In₀.₁O₁.₅ and Ge(001), with two interfaces", "formula": "In5Nd43Ge88O88", "method": "A stack is periodic, with two abrupt interfaces on Ge(001), and has no native oxide, interlayer, hydrogen or fixed charge. The insulator has just enough extra anions to take the electrons of the faces' cut bonds. The insulator was melted and quenched between the faces by the learned potential PET-MAD, with every mass set to 25 u, under restraints that keep the channel whole, its back bonds free of anions, the anions apart and the film unpolarised. Then r²SCAN relaxed it for up to about eight steps at one k-point, with the channel's inner planes held, and lined up the two sides by the potentials at their atoms. The insulator's edges are medians over 6 cells of the glass alone, which PET-MAD quenched and r²SCAN relaxed. They are from PBE0 with 1/ε∞ of exact exchange, in one snapshot of PET-MAD's zero-point and 300 K vibrations. The channel's edges are HSE06's at r²SCAN's lattice, with the valence edge raised as spin–orbit coupling raises r²SCAN's. The code is our DFT code, but for the channel's lattice and spin–orbit shift and the glass's ε∞, which are VASP's.", "check_against_measurements": {"summary": "This method failed its check, against internal photoemission from one group on 12 channels and photoemission from seven groups on silicon. Between channels, a change in the insulator's conduction edge over the channel's valence edge was 0.68 eV off (root mean square), where 0.5 was allowed and predicting no change gives 0.70. A change of insulator was 0.69 eV off for electrons, against 0.64, and 0.87 for holes, against 0.92. Without silica, both were about twice as far off as predicting no change. Against internal photoemission, the conduction edges of insulators other than silica lay 0.5 eV too low on silicon, on average, and 0.5 eV too high on germanium. Barriers for holes were 0.7 eV too high on average, and Al₂O₃'s and HfO₂'s on silicon 0.9 to 2.3 eV too high. Nine of the alloy channels weren't compared, SiGe among them. The channel's gap, which the barrier for electrons subtracts, is unchecked, as are the density, the permittivity and the bonds.", "properties": {}}, "known_limit": "Where our DFT code holds a lanthanide's 4f shell in the core, it uses pslibrary's PAW files with an added f projector. That projector was set by agreement with VASP, so a repeat in VASP isn't wholly independent.", "caveats": ["The potential feels no long-range field, and it sets where the ions near the interface end up, and so the interface's dipole. Melting eight pairs again in r²SCAN moved their mean barriers by up to 0.7 eV, and the standard errors leave that out.", "A stack has a gap if r²SCAN gives it over 0.3 eV at its one k-point. The others are averaged in, and the mean is unsound if they are the majority.", "The learned potential treated Nd as La. DFT has Nd with its 4f shell in the core, so the edges leave out any 4f levels.", "By our own rule, a cell is partly crystallised if its cations' strongest Bragg peak is over half a perfect crystal's. Glassy ones have 0.15 to 0.4 of it, and some lie between.", "The hybrid's gaps of these glasses can miss those of real films by about 2 eV either way. Silica's is 9.9 eV against a measured 8.9 (Afanas'ev and Stesmans, 2000)."], "this_stack": {"electron_barrier_ev": 2.53, "hole_barrier_ev": 1.403, "r2scan_gap_at_one_k_point_ev": 0.806}, "mean_of_all_stacks": {"electron_barrier_ev": 2.263, "hole_barrier_ev": 1.672, "percent_with_a_gap": 80.0}, "partly_crystallised": false, "strongest_bragg_peak_of_the_cations": 0.294, "mean_atom_of_the_channel_faces": {"bonds_to_insulator_anions": 1.938, "bonds_to_insulator_cations": 0.0, "bonds_along_the_face": 0.125, "share_with_under_four_bonds": 0.0}, "largest_force_left_ev_angstrom": 0.531, "quench_ps": 14.1, "structure_from_learned_potential": {"lattice_angstrom": [[11.361, 0.0, 0.0], [0.0, 11.361, 0.0], [0.0, 0.0, 34.271]], "sites_fractional": [["Ge", 0.9802, 0.9771, 0.4159], ["Ge", 0.2639, 0.2659, 0.4153], ["Ge", 0.0184, 0.5115, 0.4209], ["Ge", 0.2426, 0.7193, 0.4162], ["Ge", 0.5191, 0.0196, 0.418], ["Ge", 0.741, 0.2168, 0.4113], ["Ge", 0.4892, 0.477, 0.4086], ["Ge", 0.7762, 0.7615, 0.4191], ["Ge", 0.119, 0.3728, 0.3749], ["Ge", 0.3752, 0.1213, 0.3748], ["Ge", 0.1269, 0.8672, 0.3774], ["Ge", 0.3739, 0.6184, 0.3702], ["Ge", 0.6341, 0.3652, 0.3714], ["Ge", 0.875, 0.1068, 0.3703], ["Ge", 0.6276, 0.8702, 0.3777], ["Ge", 0.8825, 0.6234, 0.3763], ["Ge", 0.9969, 0.2464, 0.3328], ["Ge", 0.2479, 0.9962, 0.3342], ["Ge", 0.0024, 0.749, 0.3331], ["Ge", 0.2445, 0.4946, 0.3312], ["Ge", 0.4984, 0.2472, 0.3317], ["Ge", 0.7431, 0.9916, 0.3311], ["Ge", 0.5013, 0.7509, 0.3332], ["Ge", 0.7542, 0.5017, 0.3331], ["Ge", 0.125, 0.125, 0.2901], ["Ge", 0.375, 0.375, 0.2901], ["Ge", 0.125, 0.625, 0.2901], ["Ge", 0.375, 0.875, 0.2901], ["Ge", 0.625, 0.125, 0.2901], ["Ge", 0.875, 0.375, 0.2901], ["Ge", 0.625, 0.625, 0.2901], ["Ge", 0.875, 0.875, 0.2901], ["Ge", 0.0, 0.0, 0.2486], ["Ge", 0.25, 0.25, 0.2486], ["Ge", 0.0, 0.5, 0.2486], ["Ge", 0.25, 0.75, 0.2486], ["Ge", 0.5, 0.0, 0.2486], ["Ge", 0.75, 0.25, 0.2486], ["Ge", 0.5, 0.5, 0.2486], ["Ge", 0.75, 0.75, 0.2486], ["Ge", 0.125, 0.375, 0.2072], ["Ge", 0.375, 0.125, 0.2072], ["Ge", 0.125, 0.875, 0.2072], ["Ge", 0.375, 0.625, 0.2072], ["Ge", 0.625, 0.375, 0.2072], ["Ge", 0.875, 0.125, 0.2072], ["Ge", 0.625, 0.875, 0.2072], ["Ge", 0.875, 0.625, 0.2072], ["Ge", 0.0, 0.25, 0.1657], ["Ge", 0.25, 0.0, 0.1657], ["Ge", 0.0, 0.75, 0.1657], ["Ge", 0.25, 0.5, 0.1657], ["Ge", 0.5, 0.25, 0.1657], ["Ge", 0.75, 0.0, 0.1657], ["Ge", 0.5, 0.75, 0.1657], ["Ge", 0.75, 0.5, 0.1657], ["Ge", 0.125, 0.125, 0.1243], ["Ge", 0.375, 0.375, 0.1243], ["Ge", 0.125, 0.625, 0.1243], ["Ge", 0.375, 0.875, 0.1243], ["Ge", 0.625, 0.125, 0.1243], ["Ge", 0.875, 0.375, 0.1243], ["Ge", 0.625, 0.625, 0.1243], ["Ge", 0.875, 0.875, 0.1243], ["Ge", 0.0056, 0.999, 0.0807], ["Ge", 0.2496, 0.2483, 0.0819], ["Ge", 0.9976, 0.5047, 0.083], ["Ge", 0.2485, 0.7473, 0.0815], ["Ge", 0.5045, 0.0032, 0.0829], ["Ge", 0.7521, 0.2473, 0.0814], ["Ge", 0.5049, 0.5, 0.0805], ["Ge", 0.754, 0.7433, 0.0818], ["Ge", 0.1279, 0.3836, 0.043], ["Ge", 0.3798, 0.1259, 0.0404], ["Ge", 0.1304, 0.873, 0.0367], ["Ge", 0.384, 0.6355, 0.0392], ["Ge", 0.6346, 0.3749, 0.0384], ["Ge", 0.888, 0.132, 0.0395], ["Ge", 0.6351, 0.8806, 0.0424], ["Ge", 0.8958, 0.6387, 0.0376], ["Ge", 0.9975, 0.2776, 0.9977], ["Ge", 0.3075, 0.9574, 0.0015], ["Ge", 0.0063, 0.8004, 0.9801], ["Ge", 0.2656, 0.4944, 0.001], ["Ge", 0.485, 0.2705, 0.9975], ["Ge", 0.7728, 0.996, 0.9996], ["Ge", 0.4738, 0.8035, 0.0022], ["Ge", 0.7835, 0.4861, 0.9991], ["O", 0.3075, 0.9884, 0.9512], ["O", 0.3692, 0.9557, 0.6664], ["O", 0.6889, 0.4258, 0.6773], ["Nd", 0.5378, 0.5018, 0.9142], ["O", 0.4673, 0.9901, 0.4648], ["O", 0.6508, 0.4439, 0.7881], ["O", 0.5737, 0.6869, 0.7149], ["Nd", 0.3395, 0.014, 0.6015], ["O", 0.0929, 0.8519, 0.9412], ["Nd", 0.7743, 0.5302, 0.8397], ["O", 0.1451, 0.6013, 0.4333], ["Nd", 0.4263, 0.0485, 0.726], ["In", 0.8106, 0.73, 0.521], ["O", 0.4631, 0.3601, 0.6187], ["O", 0.9568, 0.0327, 0.6173], ["O", 0.9663, 0.46, 0.4661], ["In", 0.553, 0.5757, 0.7626], ["O", 0.2265, 0.2467, 0.4644], ["O", 0.1921, 0.4569, 0.789], ["Nd", 0.051, 0.2064, 0.6844], ["O", 0.9282, 0.9322, 0.8019], ["Nd", 0.3823, 0.4683, 0.6712], ["Nd", 0.7011, 0.1523, 0.5587], ["O", 0.8764, 0.8729, 0.4357], ["O", 0.8845, 0.3752, 0.9757], ["O", 0.8748, 0.5342, 0.6199], ["Nd", 0.1902, 0.8602, 0.6789], ["O", 0.5146, 0.7975, 0.9527], ["Nd", 0.8037, 0.3892, 0.7385], ["Nd", 0.8116, 0.9793, 0.6641], ["O", 0.4323, 0.6238, 0.5315], ["O", 0.6385, 0.998, 0.7084], ["O", 0.2479, 0.1433, 0.8879], ["O", 0.6452, 0.0437, 0.6146], ["O", 0.7043, 0.6917, 0.7886], ["O", 0.4246, 0.655, 0.8001], ["Nd", 0.0714, 0.5553, 0.658], ["Nd", 0.2618, 0.6355, 0.7562], ["In", 0.019, 0.1792, 0.5856], ["Nd", 0.2819, 0.3012, 0.7499], ["Nd", 0.0987, 0.0109, 0.7652], ["O", 0.021, 0.7649, 0.6628], ["O", 0.9077, 0.1024, 0.8902], ["O", 0.0691, 0.6455, 0.5926], ["O", 0.0956, 0.7478, 0.7732], ["In", 0.6499, 0.8337, 0.7437], ["O", 0.0067, 0.3288, 0.6247], ["Nd", 0.7608, 0.7382, 0.9264], ["Nd", 0.6016, 0.2339, 0.6658], ["O", 0.4223, 0.9148, 0.8723], ["Nd", 0.7983, 0.0954, 0.7517], ["O", 0.9506, 0.6665, 0.962], ["O", 0.1529, 0.4021, 0.8758], ["O", 0.4122, 0.651, 0.8863], ["O", 0.6587, 0.8311, 0.536], ["O", 0.5022, 0.2303, 0.9487], ["Nd", 0.9891, 0.5044, 0.5553], ["Nd", 0.7815, 0.0057, 0.8455], ["In", 0.8289, 0.3647, 0.6373], ["O", 0.649, 0.6389, 0.8809], ["O", 0.6599, 0.3868, 0.8742], ["O", 0.3232, 0.7362, 0.459], ["O", 0.2626, 0.5116, 0.6176], ["Nd", 0.0307, 0.335, 0.8168], ["O", 0.3813, 0.3714, 0.4271], ["Nd", 0.4856, 0.8003, 0.5013], ["O", 0.4187, 0.1816, 0.7883], ["Nd", 0.9855, 0.8274, 0.6003], ["O", 0.7859, 0.8115, 0.6231], ["O", 0.4214, 0.1456, 0.5542], ["O", 0.243, 0.6646, 0.6902], ["Nd", 0.2742, 0.6773, 0.5779], ["O", 0.7041, 0.0689, 0.9615], ["Nd", 0.5374, 0.0221, 0.9208], ["O", 0.6323, 0.134, 0.8747], ["O", 0.5815, 0.6305, 0.6138], ["Nd", 0.2752, 0.3057, 0.9216], ["Nd", 0.9072, 0.691, 0.7531], ["Nd", 0.4457, 0.2143, 0.4962], ["O", 0.5344, 0.5245, 0.4546], ["O", 0.4042, 0.482, 0.7393], ["O", 0.6775, 0.8838, 0.8888], ["O", 0.8006, 0.8025, 0.71], ["O", 0.9123, 0.499, 0.7897], ["O", 0.4286, 0.2438, 0.6977], ["Nd", 0.5958, 0.8345, 0.599], ["Nd", 0.2968, 0.5246, 0.8465], ["O", 0.1911, 0.3922, 0.6923], ["Nd", 0.314, 0.0532, 0.8315], ["O", 0.6358, 0.9428, 0.7932], ["O", 0.1782, 0.5591, 0.5316], ["O", 0.9751, 0.0193, 0.7101], ["O", 0.6644, 0.2331, 0.7422], ["Nd", 0.0885, 0.0484, 0.9144], ["O", 0.0783, 0.2279, 0.9574], ["O", 0.9071, 0.399, 0.875], ["O", 0.161, 0.6593, 0.8743], ["O", 0.7024, 0.3074, 0.5979], ["O", 0.904, 0.5517, 0.7045], ["O", 0.2088, 0.5207, 0.9545], ["O", 0.8169, 0.2737, 0.4512], ["O", 0.1958, 0.8605, 0.6108], ["O", 0.3895, 0.3815, 0.5294], ["O", 0.1651, 0.9203, 0.8634], ["Nd", 0.3134, 0.5218, 0.4875], ["O", 0.0902, 0.3153, 0.5447], ["O", 0.2066, 0.1215, 0.7182], ["O", 0.3805, 0.3902, 0.9854], ["O", 0.8225, 0.2079, 0.6749], ["O", 0.8956, 0.1659, 0.5399], ["O", 0.4133, 0.8535, 0.5626], ["O", 0.7897, 0.1917, 0.812], ["O", 0.7112, 0.541, 0.9575], ["Nd", 0.5475, 0.7766, 0.8417], ["O", 0.0317, 0.0626, 0.4532], ["Nd", 0.2916, 0.7961, 0.9097], ["Nd", 0.7843, 0.2582, 0.9065], ["Nd", 0.5719, 0.4659, 0.5708], ["Nd", 0.0384, 0.786, 0.8399], ["O", 0.1925, 0.1522, 0.6062], ["O", 0.6256, 0.3063, 0.5151], ["Nd", 0.5949, 0.262, 0.8151], ["Nd", 0.7401, 0.6358, 0.6631], ["O", 0.4062, 0.3907, 0.8799], ["O", 0.959, 0.2542, 0.7473], ["Nd", 0.0096, 0.2373, 0.4858], ["O", 0.2981, 0.9423, 0.7682], ["O", 0.8989, 0.6757, 0.8773], ["O", 0.1556, 0.1733, 0.8023], ["O", 0.7674, 0.5339, 0.5329], ["Nd", 0.7253, 0.4539, 0.4762], ["O", 0.6176, 0.1392, 0.4322], ["Nd", 0.0302, 0.5329, 0.9111], ["O", 0.8701, 0.8891, 0.9756], ["O", 0.7328, 0.6908, 0.4622], ["Nd", 0.2789, 0.3275, 0.5822]]}, "structure_after_r2scan": {"lattice_angstrom": [[11.361, 0.0, 0.0], [0.0, 11.361, 0.0], [0.0, 0.0, 34.271]], "sites_fractional": [["Ge", 0.9749, 0.9755, 0.4195], ["Ge", 0.2574, 0.2706, 0.4185], ["Ge", 0.0201, 0.5093, 0.4199], ["Ge", 0.2394, 0.7155, 0.4186], ["Ge", 0.5109, 0.0265, 0.4188], ["Ge", 0.7346, 0.2173, 0.4129], ["Ge", 0.4874, 0.4712, 0.413], ["Ge", 0.7773, 0.7614, 0.4132], ["Ge", 0.1211, 0.3732, 0.3748], ["Ge", 0.3695, 0.1275, 0.3763], ["Ge", 0.1254, 0.8682, 0.3799], ["Ge", 0.3753, 0.6162, 0.3735], ["Ge", 0.6308, 0.3669, 0.3727], ["Ge", 0.872, 0.1069, 0.3727], ["Ge", 0.6219, 0.8756, 0.3782], ["Ge", 0.8878, 0.6221, 0.374], ["Ge", 0.9965, 0.2453, 0.3331], ["Ge", 0.2473, 0.9971, 0.3345], ["Ge", 0.0057, 0.752, 0.3324], ["Ge", 0.2467, 0.4961, 0.3316], ["Ge", 0.4971, 0.2469, 0.332], ["Ge", 0.7429, 0.9926, 0.3313], ["Ge", 0.4996, 0.7491, 0.3336], ["Ge", 0.7527, 0.5007, 0.3326], ["Ge", 0.125, 0.125, 0.2901], ["Ge", 0.375, 0.375, 0.2901], ["Ge", 0.125, 0.625, 0.2901], ["Ge", 0.375, 0.875, 0.2901], ["Ge", 0.625, 0.125, 0.2901], ["Ge", 0.875, 0.375, 0.2901], ["Ge", 0.625, 0.625, 0.2901], ["Ge", 0.875, 0.875, 0.2901], ["Ge", 0.0, 0.0, 0.2486], ["Ge", 0.25, 0.25, 0.2486], ["Ge", 0.0, 0.5, 0.2486], ["Ge", 0.25, 0.75, 0.2486], ["Ge", 0.5, 0.0, 0.2486], ["Ge", 0.75, 0.25, 0.2486], ["Ge", 0.5, 0.5, 0.2486], ["Ge", 0.75, 0.75, 0.2486], ["Ge", 0.125, 0.375, 0.2072], ["Ge", 0.375, 0.125, 0.2072], ["Ge", 0.125, 0.875, 0.2072], ["Ge", 0.375, 0.625, 0.2072], ["Ge", 0.625, 0.375, 0.2072], ["Ge", 0.875, 0.125, 0.2072], ["Ge", 0.625, 0.875, 0.2072], ["Ge", 0.875, 0.625, 0.2072], ["Ge", 0.0, 0.25, 0.1657], ["Ge", 0.25, 0.0, 0.1657], ["Ge", 0.0, 0.75, 0.1657], ["Ge", 0.25, 0.5, 0.1657], ["Ge", 0.5, 0.25, 0.1657], ["Ge", 0.75, 0.0, 0.1657], ["Ge", 0.5, 0.75, 0.1657], ["Ge", 0.75, 0.5, 0.1657], ["Ge", 0.125, 0.125, 0.1243], ["Ge", 0.375, 0.375, 0.1243], ["Ge", 0.125, 0.625, 0.1243], ["Ge", 0.375, 0.875, 0.1243], ["Ge", 0.625, 0.125, 0.1243], ["Ge", 0.875, 0.375, 0.1243], ["Ge", 0.625, 0.625, 0.1243], ["Ge", 0.875, 0.875, 0.1243], ["Ge", 0.001, 0.0049, 0.0817], ["Ge", 0.2466, 0.2483, 0.0827], ["Ge", 0.0, 0.5047, 0.0817], ["Ge", 0.2475, 0.7476, 0.0815], ["Ge", 0.5007, 0.0056, 0.0838], ["Ge", 0.7491, 0.2481, 0.0814], ["Ge", 0.5007, 0.501, 0.0797], ["Ge", 0.7534, 0.7486, 0.0799], ["Ge", 0.1235, 0.3773, 0.042], ["Ge", 0.37, 0.1225, 0.041], ["Ge", 0.1272, 0.8815, 0.0394], ["Ge", 0.3786, 0.6349, 0.0373], ["Ge", 0.6201, 0.364, 0.0374], ["Ge", 0.8801, 0.1317, 0.0386], ["Ge", 0.6293, 0.8859, 0.0429], ["Ge", 0.8739, 0.6146, 0.0335], ["Ge", 0.9892, 0.2747, 0.9959], ["Ge", 0.3027, 0.9535, 0.0015], ["Ge", 0.9971, 0.8196, 0.9846], ["Ge", 0.2564, 0.4911, 0.0003], ["Ge", 0.4658, 0.2633, 0.9965], ["Ge", 0.7575, 0.0028, 0.9987], ["Ge", 0.4733, 0.8054, 0.0024], ["Ge", 0.7628, 0.469, 0.9958], ["O", 0.2909, 0.9753, 0.951], ["O", 0.3742, 0.9843, 0.6694], ["O", 0.6836, 0.4502, 0.6823], ["Nd", 0.5239, 0.5094, 0.9136], ["O", 0.4539, 0.9983, 0.4652], ["O", 0.6338, 0.4625, 0.7933], ["O", 0.5626, 0.6975, 0.7177], ["Nd", 0.3435, 0.0302, 0.605], ["O", 0.0685, 0.8466, 0.9406], ["Nd", 0.7596, 0.5394, 0.8441], ["O", 0.1451, 0.5969, 0.4374], ["Nd", 0.417, 0.0699, 0.7294], ["In", 0.7599, 0.7224, 0.51], ["O", 0.4276, 0.3879, 0.6205], ["O", 0.9601, 0.0585, 0.6302], ["O", 0.9567, 0.449, 0.4619], ["In", 0.53, 0.5853, 0.7646], ["O", 0.2049, 0.2465, 0.4656], ["O", 0.1761, 0.4587, 0.7941], ["Nd", 0.0193, 0.2149, 0.689], ["O", 0.9035, 0.9219, 0.8032], ["Nd", 0.3379, 0.4667, 0.6767], ["Nd", 0.6854, 0.1643, 0.5674], ["O", 0.8723, 0.8639, 0.438], ["O", 0.8744, 0.3708, 0.9725], ["O", 0.8802, 0.5465, 0.6266], ["Nd", 0.2234, 0.8581, 0.6869], ["O", 0.5263, 0.8042, 0.9542], ["Nd", 0.7865, 0.4252, 0.7448], ["Nd", 0.7844, 0.9948, 0.6681], ["O", 0.4193, 0.6406, 0.5351], ["O", 0.6251, 0.023, 0.7159], ["O", 0.2315, 0.1431, 0.8883], ["O", 0.6416, 0.0343, 0.6181], ["O", 0.6863, 0.7072, 0.792], ["O", 0.3997, 0.6599, 0.8032], ["Nd", 0.0542, 0.572, 0.6679], ["Nd", 0.2382, 0.6305, 0.7619], ["In", 0.0101, 0.184, 0.5874], ["Nd", 0.2568, 0.3024, 0.7549], ["Nd", 0.0772, 0.0157, 0.7664], ["O", 0.0346, 0.78, 0.6746], ["O", 0.8955, 0.0926, 0.8868], ["O", 0.0528, 0.6901, 0.5854], ["O", 0.077, 0.7468, 0.7807], ["In", 0.6312, 0.847, 0.7473], ["O", 0.9912, 0.3309, 0.6271], ["Nd", 0.7364, 0.7487, 0.9276], ["Nd", 0.5887, 0.271, 0.6771], ["O", 0.4044, 0.9215, 0.8716], ["Nd", 0.7804, 0.1319, 0.7535], ["O", 0.9425, 0.6687, 0.9863], ["O", 0.1363, 0.406, 0.8783], ["O", 0.3945, 0.6565, 0.8896], ["O", 0.6486, 0.8388, 0.5303], ["O", 0.4677, 0.2108, 0.949], ["Nd", 0.9826, 0.5152, 0.5654], ["Nd", 0.7566, 0.0072, 0.843], ["In", 0.8165, 0.3783, 0.6416], ["O", 0.6316, 0.6475, 0.8822], ["O", 0.6446, 0.3942, 0.8752], ["O", 0.3164, 0.7372, 0.4626], ["O", 0.2151, 0.5279, 0.6232], ["Nd", 0.0144, 0.3504, 0.8184], ["O", 0.3744, 0.3738, 0.4338], ["Nd", 0.4479, 0.8304, 0.5068], ["O", 0.3996, 0.1877, 0.7919], ["Nd", 0.9948, 0.8545, 0.6166], ["O", 0.7875, 0.8241, 0.6269], ["O", 0.484, 0.1214, 0.5517], ["O", 0.2471, 0.6608, 0.6961], ["Nd", 0.2575, 0.689, 0.5833], ["O", 0.6905, 0.0719, 0.9598], ["Nd", 0.5247, 0.0242, 0.919], ["O", 0.6126, 0.1402, 0.8742], ["O", 0.5915, 0.6421, 0.6129], ["Nd", 0.2615, 0.306, 0.9212], ["Nd", 0.8859, 0.7183, 0.7585], ["Nd", 0.4623, 0.225, 0.499], ["O", 0.5427, 0.5098, 0.459], ["O", 0.3845, 0.485, 0.7435], ["O", 0.6644, 0.8893, 0.8879], ["O", 0.7782, 0.8205, 0.7113], ["O", 0.8969, 0.5246, 0.794], ["O", 0.4013, 0.2617, 0.7023], ["Nd", 0.6035, 0.8386, 0.5963], ["Nd", 0.2786, 0.5302, 0.8514], ["O", 0.1557, 0.4071, 0.6997], ["Nd", 0.2945, 0.0578, 0.8324], ["O", 0.5989, 0.9452, 0.7976], ["O", 0.1843, 0.5379, 0.5412], ["O", 0.9359, 0.0448, 0.7188], ["O", 0.6395, 0.2671, 0.7446], ["Nd", 0.0716, 0.0489, 0.9129], ["O", 0.0683, 0.221, 0.9559], ["O", 0.8953, 0.4044, 0.8743], ["O", 0.1411, 0.6609, 0.8775], ["O", 0.6776, 0.3259, 0.6062], ["O", 0.8848, 0.5787, 0.7101], ["O", 0.1851, 0.5095, 0.9556], ["O", 0.8061, 0.2684, 0.4549], ["O", 0.2057, 0.8721, 0.6194], ["O", 0.3851, 0.3798, 0.5326], ["O", 0.147, 0.9218, 0.8628], ["Nd", 0.3148, 0.5305, 0.4924], ["O", 0.0579, 0.3274, 0.5463], ["O", 0.1764, 0.1378, 0.7209], ["O", 0.3722, 0.3907, 0.9829], ["O", 0.7971, 0.2205, 0.6791], ["O", 0.8812, 0.1573, 0.5439], ["O", 0.4051, 0.8644, 0.5696], ["O", 0.7679, 0.2049, 0.8175], ["O", 0.6978, 0.5434, 0.9565], ["Nd", 0.5293, 0.7799, 0.8435], ["O", 0.016, 0.0548, 0.4596], ["Nd", 0.2701, 0.806, 0.9067], ["Nd", 0.7752, 0.2541, 0.8992], ["Nd", 0.5475, 0.4676, 0.5765], ["Nd", 0.0154, 0.7871, 0.8441], ["O", 0.1977, 0.1646, 0.5933], ["O", 0.6302, 0.3286, 0.5208], ["Nd", 0.5733, 0.2783, 0.8187], ["Nd", 0.7295, 0.6549, 0.667], ["O", 0.3921, 0.3946, 0.8806], ["O", 0.9299, 0.2844, 0.7508], ["Nd", 0.9962, 0.2367, 0.4886], ["O", 0.2737, 0.9448, 0.7595], ["O", 0.8838, 0.6779, 0.8857], ["O", 0.1327, 0.1757, 0.8033], ["O", 0.8076, 0.5649, 0.5298], ["Nd", 0.7314, 0.4456, 0.478], ["O", 0.6071, 0.1465, 0.4343], ["Nd", 0.0172, 0.5318, 0.9123], ["O", 0.8529, 0.8873, 0.9769], ["O", 0.7362, 0.6723, 0.4541], ["Nd", 0.2452, 0.3633, 0.58]]}, "definitions": "The barrier for holes is the channel's valence edge less the insulator's, and that for electrons is the insulator's conduction edge less the channel's. By our own rule, the glass's valence edge passes over one filled level for every 20 anions, which in oxides usually puts it 0.2 to 0.7 eV under the highest, and with nitrogen can put it further. Its conduction edge passes over up to as many empty levels that are spread over fewer than ten atoms.", "run_times": ["r²SCAN and HSE06 on the channel's crystal in our DFT code (8 atoms): 44 s on 16 vCPUs (Intel Xeon).", "melt, quench and vibrations of the glass with PET-MAD, 6 runs (95 atoms): 1,326 to 1,377 s each on 4 vCPUs (AMD EPYC).", "r²SCAN relaxation of the glass in our DFT code, 6 runs (95 atoms): 189 to 937 s each on 16 vCPUs (AMD EPYC).", "levels of the glass in our DFT code, once with HSE06 and twice with dielectric-dependent PBE0, 6 runs (95 atoms): 258 to 744 s each on 16 vCPUs (AMD EPYC, Intel Xeon).", "melt and quench of the insulator on the channel with PET-MAD, 10 runs (224 atoms): 914 to 1,237 s each on 16 vCPUs (AMD EPYC, Intel Xeon).", "r²SCAN relaxation of the stack in our DFT code, 10 runs (224 atoms): 381 to 754 s each on 16 vCPUs (AMD EPYC, Intel Xeon)."]}